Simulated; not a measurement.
{"property": "migration barrier of a dopant or an impurity", "host": "C", "host_structure": "diamond-cubic", "guest": "V", "defect": "interstitial V", "charge": 0, "unpaired_electrons": 1, "choice_of_charge": "A rough first look in r²SCAN tried the charges +4, +3, +2, +1 and 0, and set aside +4, for which it had no lowest form that held its carriers. This one was taken as the lowest of the rest over part of the gap. It needn't be the stable one at a given Fermi level.", "definition": "The highest point of the lowest path that was found on which the guest can travel without end in at least one direction, counted from the defect's lowest form (a form is a relaxed local minimum), at a fixed charge and spin. As for diffusion in equilibrium, the path needn't pass through that form, though a guest that starts there has to get out of it first. The guest may take a host atom's site while that atom stays beside it (within 3.3 Å for the lowest form, unless the path has a lower one, and about 4.7 Å on the way, or 0.3 Å more in the larger cell). It leaves out the energy to form the defect, and any trapping at others.", "method": "Plane-wave PAW DFT in our DFT code, on the host's r²SCAN lattice, with the supercell fixed and all atoms free. Forms were relaxed from many starts and joined by climbing-image elastic bands, in r²SCAN at 420 eV, in 128 sites with one mean-value k-point. The search then went on from its low forms and hops in 432 sites with the Γ point. In all it took 100 relaxations and 87 bands in r²SCAN. r²SCAN's barrier is from single points on the deciding structures, at 520 eV with one mean-value k-point. HSE06's adds to each of those the change from r²SCAN to HSE06 in the 128-site cell, where both relaxed the forms and the bands. HSE06 had no search of its own. The number of unpaired electrons was held, and a path on which it changes could be lower. There is no zero-point, thermal, spin–orbit or added dispersion term.", "known_errors": "Against measured barriers of interstitials, r²SCAN missed 13 in covalent semiconductors, mostly silicon, by 0.11 eV on average (at worst 0.75 too low); 5 of H, Li and He in TiO₂, SnO₂ and In₂O₃ by 0.42 eV on average (at worst 1.15 too low); and 10 loosely measured ones, most in nitrides, by 0.43 eV on average (at worst 1.15 too low). HSE06 did about as well. None was of a halogen or in HfO₂, ZrO₂ or Al₂O₃, and a measured barrier can include trapping or be along a harder direction. The search can miss a lower form or path. A second one, with other random starts and twice the effort, moved 3 of 97 barriers by over 0.1 eV. VASP, on the same structures, came within 0.02 eV of 18 r²SCAN barriers of closed-shell defects in hosts with a gap, on average, and 0.11 at worst.", "migration_barrier_eV": {"r2SCAN": 2.11, "HSE06": 1.87}, "r2SCAN_barrier_is_for_travel": "in all three dimensions", "directions": {"about": "These are r²SCAN's as relaxed, and those by extent count from form A. Directions and planes are in the conventional cell, and stand for their equivalents, which together may span more dimensions than one path does. All but the lowest had a lighter search, and so are upper bounds.", "r2SCAN_barriers_by_extent_of_travel_eV": {"in all three dimensions": 2.13}}, "path": {"about": "Structures and energies here are r²SCAN's as relaxed, before the final single points, and energies count from form A. A letter stands for all of a form's copies by symmetry, and a hop may be taken either way. Up to five of the lowest forms are listed, with those on the path. Other atoms than those named may lie well off their sites.", "forms": {"A": {"r2SCAN_energy_eV": 0.0, "is": "V between the sites. Nearest to the guest are 10 C at 1.77 to 2.06 Å."}, "B": {"r2SCAN_energy_eV": 0.04, "is": "V between the sites. Nearest to the guest are 10 C at 1.76 to 2.01 Å."}, "C": {"r2SCAN_energy_eV": 0.4, "is": "V 0.3 Å from a site of C, with a displaced C atom 1.8 Å from it. Nearest to the guest are 5 C at 1.75 to 1.96 Å."}, "D": {"r2SCAN_energy_eV": 0.85, "is": "V 0.7 Å from a site of C, with a displaced C atom 1.9 Å from it. Nearest to the guest are 7 C at 1.77 to 2.13 Å."}, "E": {"r2SCAN_energy_eV": 1.58, "is": "V on a site of C, with a displaced C atom 1.9 Å from it. Nearest to the guest are 5 C at 1.77 to 1.93 Å."}}, "hops": [{"hop": 1, "between": ["A", "A"], "largest_moves": "V by 1.5 Å", "r2SCAN_energies_along_it_eV": [0.0, 0.13, 2.13, 0.13, 0.0], "is_the_highest": true, "its_moments_or_occupations_change_on_the_way": true}, {"hop": 2, "between": ["A", "A"], "largest_moves": "C by 0.5 Å and C by 0.4 Å", "r2SCAN_energies_along_it_eV": [0.0, 0.18, 0.13, 0.18, 0.0]}], "a_sequence_of_hops_that_repeats": [1, 2], "at_the_highest_saddle": "Nearest to the guest are 6 C at 1.82 to 1.83 Å and 2 C at 2.25 Å."}, "r2SCAN_as_relaxed_by_sites_in_the_supercell_eV": {"128": 2.23, "432": 2.13, "128, for the larger cell's form and saddle": 2.07}, "structures": {"about": "The cells are the host's r²SCAN ones. The atoms are those within 4.5 Å of the guest, in Å from it, as r²SCAN relaxed them. The saddle needn't lie beside the lowest form.", "space_group": "Fd-3m (227)", "conventional_cell_ang": [[3.56, 0.0, 0.0], [0.0, 3.56, 0.0], [0.0, 0.0, 3.56]], "supercell_ang": [[0.0, 10.68, 10.68], [10.68, 0.0, 10.68], [10.68, 10.68, 0.0]], "lowest_form": ["V 0.00 0.00 0.00", "C -0.63 1.12 -1.22", "C 1.22 1.12 0.63", "C -1.15 -0.82 1.15", "C 1.13 -0.94 -1.13", "C 0.26 -1.87 -0.26", "C -1.90 -0.10 0.16", "C -0.16 -0.10 1.90", "C 0.21 1.98 -0.21", "C 2.05 0.10 -0.16", "C 0.16 0.10 -2.05", "C -2.58 -0.88 -0.94", "C 0.94 -0.88 2.58", "C -2.63 0.96 0.83", "C -0.83 0.96 2.63", "C -0.76 2.74 0.76", "C 1.03 -2.65 0.75", "C -0.75 -2.65 -1.03", "C -1.67 1.83 1.67", "C -1.64 -1.72 -1.88", "C 1.88 -1.72 1.64", "C -0.77 -0.83 -2.82", "C 2.82 -0.83 0.77", "C -1.78 -1.88 1.78", "C -1.66 1.86 -1.94", "C 1.94 1.86 1.66", "C 1.07 2.80 -1.07", "C 1.07 0.96 -2.86", "C 2.86 0.96 -1.07", "C 1.98 -1.76 -1.98", "C 1.94 1.85 -1.94", "C -2.60 -2.68 0.80", "C -0.80 -2.68 2.60", "C -2.64 -0.87 2.64", "C -2.55 2.72 -1.01", "C 1.01 2.72 2.55", "C -2.54 0.93 -2.79", "C 2.79 0.93 2.54", "C -1.66 -3.52 -0.11", "C 0.11 -3.52 1.66", "C -3.48 -1.77 -0.10", "C 0.10 -1.77 3.48", "C -3.43 0.04 -1.87", "C 1.87 0.04 3.43", "C -3.51 0.05 1.72", "C -1.72 0.05 3.51", "C -3.46 1.84 -0.11", "C 0.11 1.84 3.46", "C -1.65 3.62 -0.13", "C 0.13 3.62 1.65", "C 1.03 -2.64 -2.82", "C 2.82 -2.64 -1.03", "C -0.76 2.75 -2.83", "C 2.83 2.75 0.76", "C 0.13 -3.54 -1.93", "C 1.93 -3.54 -0.13", "C -1.66 0.05 -3.69", "C 3.69 0.05 1.66", "C 0.13 -1.74 -3.70", "C 3.70 -1.74 -0.13", "C 2.84 -0.84 -2.84", "C 0.14 3.65 -1.94", "C 1.94 3.65 -0.14", "C 0.14 1.85 -3.72", "C 3.72 1.85 -0.14", "C 3.72 0.05 -1.94", "C 1.94 0.05 -3.72"], "highest_saddle": ["V 0.00 0.00 0.00", "C -1.61 0.37 -0.76", "C -0.37 1.61 0.76", "C 0.76 -1.62 -0.38", "C 1.62 -0.76 0.38", "C -0.73 -0.37 -1.64", "C 0.37 0.73 1.64", "C -1.29 -1.29 1.31", "C 1.29 1.29 -1.31", "C 0.44 2.27 -0.36", "C -2.27 -0.44 0.36", "C -0.36 -2.27 0.45", "C 2.27 0.36 -0.44", "C 0.36 0.44 -2.30", "C -0.44 -0.36 2.30", "C -2.33 1.40 -1.41", "C -1.40 2.33 1.41", "C -1.40 -1.40 -2.34", "C 1.40 1.40 2.34", "C 2.34 -1.41 1.40", "C 1.41 -2.34 -1.40", "C -0.46 3.11 -1.31", "C -3.11 0.46 1.31", "C -1.31 -3.11 -0.46", "C 3.12 1.31 0.46", "C 1.31 -0.47 -3.13", "C 0.47 -1.31 3.13", "C -2.23 -2.25 -1.36", "C 2.25 2.23 1.36", "C -1.36 2.25 -2.24", "C -2.25 1.36 2.25", "C 1.37 -2.24 2.25", "C 2.24 -1.37 -2.25", "C -3.14 -1.36 -0.47", "C 1.36 3.14 0.47", "C 0.48 -3.15 1.36", "C 3.15 -0.48 -1.36", "C -0.47 1.36 -3.16", "C -1.36 0.47 3.16", "C -2.20 -2.20 2.20", "C 2.20 2.20 -2.20", "C -3.15 2.26 -0.46", "C -2.26 3.15 0.46", "C 0.46 -3.15 -2.26", "C -0.45 -2.26 -3.15", "C 3.15 -0.46 2.26", "C 2.26 0.45 3.15", "C -3.19 0.46 -2.29", "C -0.46 3.19 2.29", "C -2.29 -0.46 -3.19", "C 0.46 2.29 3.19", "C 2.30 -3.19 -0.46", "C 3.19 -2.30 0.46", "C -1.35 4.01 -0.43", "C -4.01 1.35 0.43", "C -0.43 -4.02 -1.35", "C 4.02 0.43 1.35", "C 0.44 -1.35 -4.02", "C 1.35 -0.44 4.02", "C -4.03 -0.45 -1.36", "C 0.45 4.03 1.36", "C 1.37 -4.04 0.45", "C 4.04 -1.37 -0.45", "C -1.36 0.44 -4.04", "C -0.44 1.36 4.04"]}, "warnings_in_any_run_including_those_set_aside": {"cutoff_below_recommended": "The cutoff of 420 eV is below the recommended 500 eV.", "changed_orbitals": "An atom's p, d or f electrons moved to other orbitals or atoms between two SCF runs.", "changed_spin": "The magnetic moment of an atom or the cell changed by 0.4 Bohr magnetons between two SCF runs.", "lost_moment": "An atom or the cell lost its initial magnetic moment.", "changed_order": "The magnetic order differs from the initial order or from that of an earlier SCF run.", "neb_end_point": "The last end point is at least 0.076 eV higher than another geometry on the same side of the energy maximum, so the barrier from this end point is underestimated.", "neb_electronic_states": "The barrier may be based on energies from two different electronic states."}, "run_times": ["a first look at one charge, with several r²SCAN relaxations side by side, in our DFT code (129 atoms): 380 s on 16 vCPUs (AMD EPYC).", "a stretch of the search, which is many r²SCAN relaxations and elastic bands, in our DFT code, 5 runs (129 to 433 atoms): 419 to 6,598 s each on 16 vCPUs (AMD EPYC).", "r²SCAN single point, in our DFT code, 2 runs (129 atoms): 13 to 15 s each on 16 vCPUs (AMD EPYC).", "r²SCAN single point, at the higher cutoff and on the finer mesh, in our DFT code, 3 runs (433 atoms): 132 to 192 s each on 16 vCPUs (AMD EPYC).", "relaxations in r²SCAN and then in HSE06, in our DFT code, 2 runs (129 atoms): 161 s each on 16 vCPUs (AMD EPYC).", "elastic bands in r²SCAN and then in HSE06, with their ends' relaxations, in our DFT code (129 atoms): 1,173 s on 16 vCPUs (AMD EPYC).", "HSE06 single point, in our DFT code (129 atoms): 90 s on 16 vCPUs (AMD EPYC)."]}